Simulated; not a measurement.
{"title": "Pt dissolved in HfB₂", "series": ["Guests in HfB₂, between the sites", "Guests in HfB₂, on the B site", "Guests in HfB₂, on the Hf site", "Pt in conducting borides, oxides and phosphides, between the sites", "Pt in conducting borides, oxides and phosphides, on a metal's site", "Pt in conducting borides, oxides and phosphides, on a non-metal's site"], "method": "Plane-wave PAW DFT in our DFT code, in a neutral periodic cell of the ideal crystal, of fixed size, at 0 K, with no zero-point energy or spin–orbit coupling. The learned potential PET-OMat-S 1.0 proposed starting structures, and gives none of the values. r²SCAN relaxed them with quicker settings: a 2×2×2 k-mesh, a smearing of 0.2 eV, coarser grids, larger cores for a host's late metals, and plane waves that fade out around 390 eV. r²SCAN's energies are single points at those structures, on a 5×5×5 mesh (interpolated from a coarser one) with that cutoff at 570 eV and a search for lower electronic and magnetic states, and are extrapolated from a smearing of 0.1 eV to none. PBEsol, RPBE and optB86b-vdW gave single points on the coarse mesh, with spin only where r²SCAN has moments and with those structures stretched to each one's own lattice, and take r²SCAN's correction for the mesh.", "definitions": "A solution energy is that of putting one guest atom in the crystal, and is positive where that costs energy. The guest comes from face-centred cubic Pt. A removed host atom goes to a reservoir at either of two limits. Each is where the host meets that pure element (hexagonal close-packed Hf; α-rhombohedral B) or, if that comes first, where the other element's vacancies cost nothing. Each method has its own limits, which are named as in r²SCAN. These are outer bounds, which ignore antisites, the host's other compounds and any that the guest would form. A relaxation volume is by how much the defect would swell the crystal at a fixed shape (which the bulk modulus also assumes), from the cell's pressure. The strain energy is roughly what that swelling would take off the solution energy, and hasn't been taken off. A route's highest saddle includes the making of any vacancy, and so is its activation energy in equilibrium, along its easiest direction. Routes and sites that aren't listed aren't compared, and may be lower.", "known_errors": "These solution energies haven't been checked against measurements. Interstitials' barriers in compounds haven't been checked against measurements. In compounds, activation energies were on average 51% off the measured ones, and 9 of 10 were too high. That misses our mark for the values. In tests, a final mesh 1.6 times as dense moved 9 solution energies by 0.03 eV on average (0.9% of their size, and 0.06 eV at most). Cells of twice the size moved 15 solution energies by 0.05 eV on average (1.4% of their size, and 0.19 eV at most). VASP in our DFT code's place moved 9 solution energies by 0.01 eV on average (0.3% of their size, and 0.03 eV at most).", "doubts": ["Some of these results are doubtful; see the notes after them."], "host": {"name": "HfB₂", "structure": "AlB₂ type", "space_group": "P6/mmm (191)", "r²SCAN lattice constants, Å": [3.137, 3.137, 3.479], "r²SCAN bulk modulus, GPa": 258, "supercell": "192 sites, at least 12.55 Å from their images", "formation energy, eV per atom": {"r²SCAN": -1.07, "PBEsol": -1.08, "RPBE": -0.98, "optB86b-vdW": -1.04}, "r²SCAN mean Bader charges, e": {"Hf": 1.7, "B": -0.85}, "r²SCAN chemical potentials, in eV from the pure elements'": {"Hf-rich": {"Hf": 0.0, "B": -1.6}, "B-rich": {"Hf": -3.21, "B": 0.0}}}, "sites": {"on the Hf site": {"solution energy, eV": {"against pure Hf": {"r²SCAN": 5.77, "PBEsol": 5.76, "RPBE": 5.33, "optB86b-vdW": 5.65}, "Hf-rich": {"r²SCAN": 5.77, "PBEsol": 5.76, "RPBE": 5.33, "optB86b-vdW": 5.65}, "B-rich": {"r²SCAN": 2.56, "PBEsol": 2.52, "RPBE": 2.4, "optB86b-vdW": 2.53}}, "agreement": "r²SCAN, PBEsol, RPBE and optB86b-vdW put its value against pure Hf from 5.33 to 5.77 eV, a spread of 8% of r²SCAN's value.", "in r²SCAN": {"guest's nearest atoms' distances, Å": {"B": [2.25, 2.25, 2.25, 2.25, 2.25, 2.25]}, "guest's Bader charge, e": -0.46, "guest's Bader volume, Å³": 16.6, "guest's moment, μB": 0.0, "relaxation volume, Å³": 2.3, "those distances in the perfect crystal, Å": {"B": [2.51, 2.51, 2.51, 2.51, 2.51, 2.51, 2.51, 2.51, 2.51, 2.51, 2.51, 2.51], "Hf": [3.14, 3.14, 3.14, 3.14, 3.14, 3.14]}, "guest's distance from the site, Å": 0.55, "largest move of a host atom, Å": 0.1, "strain energy of the fixed cell, eV": 0.0, "atoms around the guest (x y z from it, Å)": "B 0.00 -1.85 1.28; B -1.60 0.93 1.28; B 1.60 -0.93 1.28; B 0.00 1.85 1.28; B -1.61 -0.93 1.28; B 1.61 0.93 1.28; B 0.00 -1.80 -2.32; B -1.56 0.90 -2.32; B 1.56 -0.90 -2.32; B 0.00 1.80 -2.32; B -1.56 -0.90 -2.32; B 1.56 0.90 -2.32; Hf 0.00 0.00 2.98; Hf -3.10 0.00 -0.55; Hf -1.55 -2.68 -0.55; Hf 1.55 2.68 -0.55; Hf 3.10 0.00 -0.55; Hf 1.55 -2.68 -0.55; Hf -1.55 2.68 -0.55"}}, "on the B site": {"solution energy, eV": {"against pure B": {"r²SCAN": 3.9, "PBEsol": 4.12, "RPBE": 3.78, "optB86b-vdW": 4.03}, "Hf-rich": {"r²SCAN": 2.3, "PBEsol": 2.5, "RPBE": 2.31, "optB86b-vdW": 2.47}, "B-rich": {"r²SCAN": 3.9, "PBEsol": 4.12, "RPBE": 3.78, "optB86b-vdW": 4.03}}, "agreement": "r²SCAN, PBEsol, RPBE and optB86b-vdW put its value against pure B from 3.78 to 4.12 eV, a spread of 9% of r²SCAN's value.", "in r²SCAN": {"guest's nearest atoms' distances, Å": {"B": [2.03, 2.03, 2.03], "Hf": [2.62, 2.62, 2.62, 2.62, 2.62, 2.62]}, "guest's Bader charge, e": -1.86, "guest's Bader volume, Å³": 17.8, "guest's moment, μB": 0.0, "relaxation volume, Å³": 18.4, "those distances in the perfect crystal, Å": {"B": [1.81, 1.81, 1.81]}, "guest's distance from the site, Å": 0.0, "largest move of a host atom, Å": 0.22, "strain energy of the fixed cell, eV": 0.14, "atoms around the guest (x y z from it, Å)": "B -1.76 -1.02 0.00; B 1.76 -1.02 0.00; B 0.00 2.03 0.00; Hf 1.63 0.94 1.82; Hf 1.63 0.94 -1.82; Hf -1.63 0.94 -1.82; Hf 0.00 -1.88 -1.82; Hf -1.63 0.94 1.82; Hf 0.00 -1.88 1.82; B 3.19 -0.02 0.00; B 1.58 2.77 0.00; B 1.61 -2.75 0.00; B -1.58 2.77 0.00; B -3.19 -0.02 0.00; B -1.61 -2.75 0.00; B 0.00 0.00 3.48; B 0.00 0.00 -3.48"}}, "added, as an interstitial": {"solution energy, eV": {"r²SCAN": 8.11, "PBEsol": 8.32, "RPBE": 7.73, "optB86b-vdW": 8.07}, "agreement": "r²SCAN, PBEsol, RPBE and optB86b-vdW put it from 7.73 to 8.32 eV, a spread of 7% of r²SCAN's value.", "in r²SCAN": {"form": "The guest is on a site of B, 0.07 Å from its centre. Empty or shared site: B (1.7 Å from the guest). An atom of B (2.1 Å from the guest) lies off the sites, 1.45 Å from an atom of B. An atom of B (2.1 Å from the guest) lies off the sites, 1.45 Å from an atom of B.", "guest's nearest atoms' distances, Å": {"B": [2.05, 2.05, 2.06, 2.06], "Hf": [2.64, 2.64, 2.66, 2.66, 2.66, 2.66]}, "guest's moment, μB": 0.0, "relaxation volume, Å³": 30.5, "atoms around the guest (x y z from it, Å)": "B -0.72 1.92 0.00; B 0.73 1.92 0.00; B -1.76 -1.06 0.00; B 1.76 -1.06 0.00; Hf 0.00 -1.92 1.81; Hf 0.00 -1.92 -1.81; Hf 1.70 0.85 1.85; Hf 1.70 0.85 -1.85; Hf -1.70 0.85 1.85; Hf -1.70 0.85 -1.85; B 3.22 -0.08 0.00; B -3.22 -0.08 0.00; B -1.61 -2.80 0.00; B 1.61 -2.80 0.00; B -1.95 2.78 0.00; B 1.95 2.79 0.00; B 0.00 -0.06 3.48; B 0.00 -0.06 -3.48", "strain energy of the fixed cell, eV": 0.39}}}, "compared": {"Hf-rich": {"lowest of these sites": {"r²SCAN": "B site", "PBEsol": "B site", "RPBE": "B site", "optB86b-vdW": "B site"}, "each route's highest saddle over the guest on its lowest site, eV": {"as an interstitial": {"r²SCAN": 10.5, "PBEsol": 10.28, "RPBE": 10.01, "optB86b-vdW": 10.11}, "by Hf vacancies": {"r²SCAN": 12.48, "PBEsol": 12.9, "RPBE": 11.54, "optB86b-vdW": 12.25}}, "lowest of these routes": {"r²SCAN": "as an interstitial", "PBEsol": "as an interstitial", "RPBE": "as an interstitial", "optB86b-vdW": "as an interstitial"}}, "B-rich": {"lowest of these sites": {"r²SCAN": "Hf site", "PBEsol": "Hf site", "RPBE": "Hf site", "optB86b-vdW": "Hf site"}, "each route's highest saddle over the guest on its lowest site, eV": {"as an interstitial": {"r²SCAN": 10.24, "PBEsol": 10.26, "RPBE": 9.92, "optB86b-vdW": 10.05}, "by Hf vacancies": {"r²SCAN": 5.8, "PBEsol": 6.41, "RPBE": 5.58, "optB86b-vdW": 5.94}}, "lowest of these routes": {"r²SCAN": "by Hf vacancies", "PBEsol": "by Hf vacancies", "RPBE": "by Hf vacancies", "optB86b-vdW": "by Hf vacancies"}}}, "notes_on_the_results": {"doubts": ["In r²SCAN the guest and a vacancy on the Hf sites still repel by 0.32 eV when 5.43 Å apart. If that comes from the cell's size, that site's solution, binding and activation energies are off by up to as much.", "The route as an interstitial has doubts, which its own record lists.", "The route by Hf vacancies has doubts, which its own record lists."]}, "run_times": ["r²SCAN relaxation of the perfect supercell, in our DFT code (192 atoms): 156 s on 16 vCPUs (AMD EPYC).", "r²SCAN single points at the full cutoff, on the fine mesh with a search for lower electronic states, and on the coarse mesh, in our DFT code, 7 runs (192 to 193 atoms): 55 to 59 s each on one H100.", "single points in PBEsol, RPBE, optB86b-vdW, in our DFT code, 4 runs (192 to 193 atoms): 16 to 46 s each on one H100.", "relaxations of a reference crystal or molecule in each functional, in our DFT code, 8 runs (1 to 36 atoms): 13 to 83 s each on 8 vCPUs (AMD EPYC, AMD EPYC 9755).", "a search for single sites' forms with the learned potential PET-OMat-S 1.0, which only proposes structures, 2 runs (192 atoms): 131 to 168 s each on 4 vCPUs (AMD EPYC).", "r²SCAN relaxations of one site, in our DFT code, 2 runs (192 atoms): 238 to 982 s each on 8 vCPUs (Intel Xeon 6975P-C, Intel Xeon Platinum 8488C).", "a search for forms and paths with the learned potential PET-OMat-S 1.0, which only proposes structures (193 atoms): 6,821 s on 8 vCPUs (AMD EPYC).", "a stretch of the search for the lowest path, which is many r²SCAN relaxations and elastic bands, in our DFT code, 3 runs (193 atoms): 492 to 2,762 s each on one H100.", "a search for forms and paths with the learned potential PET-MAD-S 1.6, which only proposes structures (193 atoms): 8,847 s on 8 vCPUs (Intel Xeon)."]}